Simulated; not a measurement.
{"formula": "CoSe", "space_group": "P4/nmm", "property": "phonon spectrum", "method": {"name": "harmonic phonons by finite displacements in r²SCAN+rVV10", "program": "Our DFT code for the forces and phonopy 4.13 for the interpolation, with our own scripts for the force constants and sums", "known_error": "In our tests of r²SCAN, 11 of 136 crystals with a measured structure had an imaginary mode, and in 7 crystals whose lowest mode was at 20i to 73i cm⁻¹, VASP's lay within 9 cm⁻¹ of it."}, "notes": ["The force constants are from frozen waves at 6 distinct wavevectors, on a superlattice that is at least 7 Å across. One 10.5 Å across wasn't run, since it might have passed our limits on one calculation's memory, time or number of runs.", "Its magnetic state has less symmetry than its space group, as has any distortion that comes with it, which can split modes, and where it makes two kinds of one named point, the softer is listed.", "The electrons are smeared by 0.15 eV, which weakens any anomaly that comes from the Fermi surface.", "The zone's boundary is listed only where a wave doubles the cell.", "The k-points can move a metal's low modes far: in our tests a denser mesh raised one by half in one metal, and made a large imaginary one real in another.", "The dispersion's lines are in the reciprocal axes of the conventional cell, and run from Γ up to the wave that doubles the primitive cell. A point with * is interpolated, which is least sure for the lowest branches, and can make a real mode imaginary. On a superlattice under 10 Å across, a low mode with * can be off by half or more, as one was in our test of HfVGe. The moments make some equivalent directions unlike. Each line is only one of those, and its indices don't say which.", "A negative frequency is an imaginary one.", "The remaining notes are on the crystal's structure and ground state.", "Without a U, r²SCAN+rVV10 can turn an insulating sulfide or selenide with moments into a metal, as r²SCAN did GaV₄S₈ in our tests, though most such metals had no gap in HSE06 either.", "r²SCAN+rVV10 can give a metal moments that are too large, or that the real one lacks, and can choose the wrong order.", "r²SCAN puts the magnetic metals Cr, Fe and Co too low in energy beside many of their compounds, so this crystal's energy above the hull may be too high."], "caution": "Some of these results are doubtful; see the notes after them.", "values": {"has_imaginary_modes": null, "most_imaginary_frequency_cm-1": null, "most_imaginary_at": null, "highest_frequency_cm-1": null, "optical_frequencies_at_gamma_cm-1": null, "frequencies_at_zone_boundary_cm-1": null, "dispersion_cm-1": null, "density_of_states": null, "mean_frequency_cm-1": null, "zero_point_energy_meV_per_atom": null, "vibrational_entropy_J_per_K_mol_atoms": null, "isochoric_heat_capacity_J_per_K_mol_atoms": null}, "structure": {"origin_choice": 2, "cell": {"a": 3.672, "c": 5.452}, "sites": [["Co", "2a", 0.75, 0.25, 0], ["Se", "2c", 0.25, 0.25, 0.2668]], "relaxed_in": "r²SCAN+rVV10", "starting_structure": "a calculated one from the Open Quantum Materials Database"}, "ground_state": {"method": "r²SCAN+rVV10", "program": "our DFT code", "energy_above_hull_meV_per_atom": 106, "magnetic_order": "antiferromagnetic"}, "notes_on_the_results": {"notes": ["The imaginary modes weren't calculated again with more k-points, although too few can make one where the bands are steep.", "There are imaginary modes at 1 of the 6 wavevectors that were calculated. The lowest calculated mode is 116i cm⁻¹ at Γ. It has 100% of its kinetic energy on Co, and moves the atoms mostly along c. Co moves furthest. So in r²SCAN the crystal would distort at 0 K, but that functional can invent such a mode in a magnetic metal. In our test it gave a stable ferromagnet (hcp Co) a mode of about 250i cm⁻¹ in two codes, where PBEsol has a real one at 266 cm⁻¹. Only one calculated wavevector has an imaginary mode, and a large one, as in that test. So it may well be invented, and no number here counts as a value.", "The sums over the modes don't count as values, since they need every mode to be real. With every imaginary mode, which is 2.1% of all, taken as a real one of the same size, the sums over the zone give a mean frequency of 171 cm⁻¹, a zero-point energy of 31.7 meV per atom, and at 298 K an entropy of 34.3 and a heat capacity of 23.3 J/(K·mol of atoms).", "The forces are those of its calculated antiferromagnetic order at 0 K.", "The remaining notes are on the crystal's structure and ground state.", "Another structure of this formula, one built by analogy with a form of MnSe, in space group F-43m, lies 73 meV per atom below the crystal.", "Another structure of this formula, one from the Materials Project in space group P6_3/mmc, lies 39 meV per atom below the crystal."]}, "run_times": {"this_property": ["Our DFT code, r²SCAN+rVV10 single point, 17 runs (spin-polarised): from 23 s (8 atoms, 1,024 k-points) to 4.3 min (16 atoms, 512 k-points) on 16 vCPUs (AMD EPYC), summing to 45 min.", "phonopy, phonon spectrum and thermal properties from given force constants (4 atoms): 2 s on 4 vCPUs (AMD EPYC).", "phonopy, phonon density of states from given force constants (4 atoms): 1 s on 4 vCPUs (AMD EPYC).", "phonopy, phonon dispersion from given force constants (4 atoms): 2 s on 4 vCPUs (AMD EPYC).", "Together these used 12 vCPU-hours."]}}